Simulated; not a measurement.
{"formula": "Tl2CeP2S7", "space_group": "P2_1/c", "property": "orbital make-up of the electronic states", "method": {"name": "r²SCAN+rVV10, with Löwdin's projections of the states", "program": "our DFT code", "known_error": "In our tests on 61 crystals, our DFT code and VASP agreed within 0.05 eV on a centre and 1 point on a share nine times in ten, but another choice of orbitals often changes a share by 10 to 60% of itself, and typically moves a centre by 0.1 eV, or by 0.3 for an early metal's d and 0.7 for a metal's p."}, "notes": ["Our DFT code projects the states on free atoms' orbitals, made orthogonal by Löwdin's method, and our own script averages over energy, so counts and shares are approximate.", "A shell's centre is the mean energy of the middle 80% of its filled states, over all its element's atoms, and its marks are the means around their 10% and 90% points. Its count includes its share of the bonds, so a formally empty shell has one too.", "Energies are from the valence-band top, and states are counted down to −12 eV, or −17 for Tl 6s, Tl 6p, Ce 5d, P 3p and S 3p. A shell may have gaps between its marks, so its centre is a mean and needn't be a level. Weight in a distant band can pull a mark far out, and the centre too.", "The shares of the highest filled and the lowest empty state are means over any states that are degenerate with them. Those within 0.3 eV can differ, since a flatter band nearby can outweigh that state.", "The rest of the states lies in shells that aren't named, such as most elements' outer s, or in no orbital, as between the atoms. Most metals' empty p shells aren't projected on, so their neighbours' counts and shares take in part of that weight.", "The d shell of Ce is wide enough to take in part of the neighbours' states, so its weight in the filled states can be too high.", "These states are calculated without spin–orbit coupling, which would split Ce 4f and Tl 6p.", "The remaining notes are on the crystal's structure and ground state.", "r²SCAN leaves the 4f electron of trivalent Ce at the Fermi level, which can make an insulator a metal. A partly filled 4f shell has several states in r²SCAN, and a calculation can end in one that is up to 0.1 eV per atom above the lowest.", "r²SCAN+rVV10 can choose the wrong magnetic order, or give one to a crystal that really has none."], "caution": "The crystal's structure or ground state is in some doubt; see the notes after the results.", "values": {"filled_shells": {"Tl 6s": {"electrons_per_atom": 2.0, "centre_eV": -4.88, "lower_mark_eV": -6.6, "upper_mark_eV": -2.0}, "Tl 6p": {"electrons_per_atom": 0.8, "centre_eV": null, "lower_mark_eV": null, "upper_mark_eV": -2.1}, "Ce 5d": {"electrons_per_atom": 1.7, "centre_eV": null, "lower_mark_eV": null, "upper_mark_eV": -2.0}, "Ce 4f": {"electrons_per_atom": 1.2, "centre_eV": -0.24, "lower_mark_eV": -2.3, "upper_mark_eV": 0.0}, "P 3p": {"electrons_per_atom": 2.8, "centre_eV": null, "lower_mark_eV": null, "upper_mark_eV": -4.5}, "S 3p": {"electrons_per_atom": 4.5, "centre_eV": -3.33, "lower_mark_eV": -6.7, "upper_mark_eV": -1.6}}, "shares_within_0.3_eV_of_the_valence_band_top_percent": {"Ce 4f": 97, "S 3p": 2, "Ce 5d": 1, "the rest": 1}, "shares_within_0.3_eV_of_the_conduction_band_bottom_percent": {"Ce 4f": 95, "S 3p": 2, "Ce 5d": 1, "Tl 6p": 1, "the rest": 1}, "shares_of_the_highest_filled_state_percent": {"Ce 4f": 96, "S 3p": 2, "Ce 5d": 1}, "shares_of_the_lowest_empty_state_percent": {"Ce 4f": 86, "S 3p": 5, "Ce 5d": 2, "Tl 6p": 2, "the rest": 5}, "other_spins_edge_below_the_valence_band_top_eV": 1.15, "other_spins_edge_above_the_conduction_band_bottom_eV": 0.39, "top_and_bottom_have_opposite_spins": false}, "structure": {"cell": {"a": 9.219, "b": 6.714, "c": 20.46, "beta": 107.95}, "sites": [["Tl", "4e", 0.1782, 0.0152, 0.3145], ["Tl", "4e", 0.2465, 0.5153, 0.4907], ["Ce", "4e", 0.3373, 0.0277, 0.6514], ["P", "4e", 0.034, 0.0074, 0.453], ["P", "4e", 0.4312, 0.5121, 0.334], ["S", "4e", 0.0494, 0.2445, 0.6005], ["S", "4e", 0.0734, 0.7484, 0.0997], ["S", "4e", 0.2178, 0.0003, 0.7661], ["S", "4e", 0.2622, 0.0229, 0.4885], ["S", "4e", 0.4111, 0.0577, 0.2175], ["S", "4e", 0.4486, 0.7458, 0.3994], ["S", "4e", 0.4758, 0.2376, 0.8935]], "relaxed_in": "r²SCAN+rVV10", "starting_structure": "a measured one from the Crystallography Open Database"}, "ground_state": {"method": "r²SCAN+rVV10", "program": "our DFT code", "energy_above_hull_meV_per_atom": 0, "magnetic_order": "ferromagnetic", "kind_of_order_is_decided_in_this_method": false}, "notes_on_the_results": {"notes": ["Part of Tl 6p lies far down, among the s bands, which pull its lower mark down to −13.9 eV, and can pull its centre too, which comes out at −4.82 eV, so neither is given as a value.", "Part of Ce 5d lies far down, among the s bands, which pull its lower mark down to −12.6 eV, and can pull its centre too, which comes out at −4.38 eV, so neither is given as a value.", "Part of P 3p lies far down, among the s bands, which pull its lower mark down to −13.9 eV, and can pull its centre too, which comes out at −8.46 eV, so neither is given as a value.", "The remaining notes are on the crystal's structure and ground state.", "Learned potentials relaxed some other structures of this formula and put them higher, and DFT didn't calculate them, so one may still be lower.", "The magnetic order is undecided, since the runs disagree on how the lowest states rank.", "Beside the open 4f shell of trivalent Ce, the gap in r²SCAN+rVV10 usually opens at the 4f levels, and one of this size was typically a third of HSE06's in our tests."]}, "run_times": {"this_property": ["Our DFT code, r²SCAN+rVV10 single point with density of states, with its SCF unconverged (48 atoms, 60 k-points, 162-point k-mesh for the density of states, spin-polarised): 21 min on 16 vCPUs (AMD EPYC).", "Our DFT code, r²SCAN+rVV10 single point with density of states (48 atoms, 60 k-points, 162-point k-mesh for the density of states, spin-polarised): 24 min on 32 vCPUs (Intel Xeon).", "Together these used 18 vCPU-hours."]}}